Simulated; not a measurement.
{"formula": "SnS2", "space_group": "R-3m", "property": "effective masses", "method": {"name": "r²SCAN+rVV10 without spin–orbit coupling or phonons, as the bare bands' conductivity masses, averaged over each edge's carriers at 300 K", "program": "The DFT code and BoltzTraP2 26.3.1", "known_error": "In our tests against HSE06 with spin–orbit coupling, r²SCAN's mean masses were 8% off for the electrons of 12 semiconductors and 13% off for the holes of nine, which were mostly too light."}, "notes": ["A carrier's mass is the harmonic mean over directions.", "The distance to the next band is the least at one k-point, among the states within 0.1 eV of the edge.", "Coordinates of k are in the reciprocal axes of the conventional cell.", "The remaining notes are on the crystal's structure and ground state.", "A crystal with this formula and space group has been made, but this one began from another, predicted structure, and needn't have the same arrangement of atoms.", "The gap in r²SCAN+rVV10 is typically 20 to 30% too narrow, by our tests."], "caution": "Some of these results are doubtful; see the notes after them.", "values": {"electron_mass_mₑ": 0.52, "electron_masses_by_direction_mₑ": {"in the ab plane": 0.37, "along c": 2.1}, "electron_density_of_states_mass_mₑ": 1.5, "effective_density_of_conduction_states_at_300_K_per_cm3": 4.6e+19, "conduction_bottom_at": "zone-boundary point k = (0.5, 0, 0.5)", "distance_to_the_next_conduction_band_eV": 3.22, "hole_mass_mₑ": 0.97, "hole_masses_by_direction_mₑ": {"in the ab plane": 0.84, "along c": 1.4}, "hole_density_of_states_mass_mₑ": 7.6, "effective_density_of_valence_states_at_300_K_per_cm3": 5.3e+20, "valence_top_at": "near k = (0.2, 0.2, 0)", "distance_to_the_next_valence_band_eV": 0.05}, "structure": {"cell": {"a": 3.651, "c": 20.068}, "sites": [["Sn", "3a", 0, 0, 0], ["S", "6c", 0, 0, 0.4065]], "relaxed_in": "r²SCAN+rVV10", "starting_structure": "a calculated one from the Open Quantum Materials Database"}, "ground_state": {"method": "r²SCAN+rVV10", "program": "dft", "energy_above_hull_meV_per_atom": 26, "magnetic_order": "none"}, "notes_on_the_results": {"notes": ["HSE06 puts the valence top near k = (0, 0.14, 0.5), so the holes' masses may differ from these.", "The remaining notes are on the crystal's structure and ground state.", "The crystal lies 26 meV per atom above another structure of this formula, a measured one (COD 7038079) in space group P-3m1."]}, "run_times": {"this_property": ["r²SCAN+rVV10 single point with band energies, 6 runs (3 atoms, 196 k-points): from 5 s (bands at 80 k-points) to 11 s (bands at 320 k-points) on 4 vCPUs (AMD EPYC), summing to 48 s.", "BoltzTraP2, band interpolation and Boltzmann transport (3 atoms, 4 bands, 641 irreducible k-points): 40 s on 4 vCPUs (Intel Xeon).", "Together these used 5.9 vCPU-minutes."]}}